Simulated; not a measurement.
{"formula": "FeCr2O4", "space_group": "Fd-3m", "property": "the elastic constants, and the bulk, shear and Young's moduli", "method": {"name": "small strains, starting from the crystal as relaxed in vdW-DF3-opt2", "program": "VASP 6.6.1", "run_in": "vdW-DF3-opt2", "as_run": ["VASP strained the relaxed crystal, in vdW-DF3-opt2."], "in_general": "The cell is strained slightly along each independent direction, its atoms are relaxed, and the elastic constants are read from the stresses, in the ground state's own method and magnetic order. The moduli are Hill's means for a dense polycrystal at 0 K. They say how a perfect crystal gives at first, and nothing of when it yields or breaks. Our DFT code, VASP or ABINIT gives the forces and stresses, and our own scripts fit the constants to them. Outside our DFT code they also relax the atoms, and they correct VASP's stress for its cutoff.", "caveats": ["The ground state's runs didn't search the filling of the open d or f shell, so a state of lower energy, perhaps with a gap, may have been missed."]}, "notes": ["VASP strained the relaxed crystal, in vdW-DF3-opt2."], "values": {"bulk_modulus_in_GPa": 188, "shear_modulus_in_GPa": 60, "Young's_modulus_in_GPa": 162}, "structure": {"origin_choice": 2, "cell": {"a": 8.312}, "sites": [["Fe", "8a", 0.125, 0.125, 0.125], ["Cr", "16d", 0.5, 0.5, 0.5], ["O", "32e", 0.2606, 0.2606, 0.2606]], "relaxed_in": "vdW-DF3-opt2", "starting_structure": "a measured one from the Crystallography Open Database"}, "notes_on_the_results": {"notes": ["Elastic constants in GPa (atoms relaxed under strains of about 2%, averaged over magnetic domains): C₁₁ = 250, C₁₂ = 157, C₄₄ = 70.4.", "A polycrystal, by Hill's mean: bulk modulus 188 GPa, shear modulus 59.6 GPa, Young's modulus 162 GPa, Poisson's ratio 0.36."]}, "run_times": {"this_calculation": ["The learned potential PET-OMat, finite-difference Hessian to precondition DFT's relaxation, 5 runs (14 atoms): 10 to 11 s each on 4 vCPUs (AMD EPYC), summing to 53 s.", "VASP, vdW-DF3-opt2 relaxation in a fixed cell for the elastic constants, 5 runs (14 atoms, 10×10×10 k-mesh, spin-polarised): from 22 min (2 steps) to 3.0 h (5 steps) on 16 vCPUs, summing to 9.4 h.", "Together these used 150 vCPU-hours."]}}